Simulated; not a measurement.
{"formula": "Cu2AlGeS4", "space_group": "I-42m", "property": "orbital make-up of the electronic states", "method": {"name": "r²SCAN, with Löwdin's projections of the states", "program": "our DFT code", "known_error": "In our tests on 61 crystals, our DFT code and VASP agreed within 0.05 eV on a centre and 1 point on a share nine times in ten, but another choice of orbitals often changes a share by 10 to 60% of itself, and typically moves a centre by 0.1 eV, or by 0.3 for an early metal's d and 0.7 for a metal's p."}, "notes": ["Our DFT code projects the states on free atoms' orbitals, made orthogonal by Löwdin's method, and our own script averages over energy, so counts and shares are approximate.", "A shell's centre is the mean energy of the middle 80% of its filled states, over all its element's atoms, and its marks are the means around their 10% and 90% points. Its count includes its share of the bonds, so a formally empty shell has one too.", "Energies are from the Fermi level, and states are counted down to −12 eV, or −17 for Al 3p, Ge 4s, Ge 4p and S 3p. A shell may have gaps between its marks, so its centre is a mean and needn't be a level. Weight in a distant band can pull a mark far out, and the centre too.", "Densities of states are of both spins, and are converged to about 5%, except beside narrow peaks and in dips. Those at the Fermi level are averaged over about 0.1 eV, so beside a steep edge they take in its tail.", "The rest of the states lies in shells that aren't named, such as most elements' outer s, or in no orbital, as between the atoms. Most metals' empty p shells aren't projected on, so their neighbours' counts and shares take in part of that weight."], "values": {"filled_shells": {"Cu 3d": {"electrons_per_atom": 9.7, "centre_eV": -2.39, "lower_mark_eV": -4.5, "upper_mark_eV": -1.3}, "Al 3p": {"electrons_per_atom": 1.6, "centre_eV": null, "lower_mark_eV": null, "upper_mark_eV": -2.4}, "Ge 4s": {"electrons_per_atom": 1.7, "centre_eV": -8.18, "lower_mark_eV": -13.7, "upper_mark_eV": -0.7}, "Ge 4p": {"electrons_per_atom": 1.9, "centre_eV": null, "lower_mark_eV": null, "upper_mark_eV": -2.5}, "S 3p": {"electrons_per_atom": 4.7, "centre_eV": -4.65, "lower_mark_eV": -6.9, "upper_mark_eV": -1.4}}, "states_at_the_fermi_level_per_eV_per_atom": 0.32, "mean_states_per_eV_per_atom_in_ranges_from_the_fermi_level": {"−1.5 to 0 eV": 0.49, "−0.3 to 0 eV": 0.3, "0 to 0.3 eV": 0.27, "0 to 1.5 eV": 0.1}, "shares_at_the_fermi_level_percent": {"S 3p": 51, "Ge 4s": 21, "Cu 3d": 14, "Al 3p": 3, "Ge 4p": 3, "the rest": 8}, "states_at_the_fermi_level_per_eV_per_atom_of_its_element": {"Cu 3d": 0.17, "Al 3p": 0.084, "Ge 4s": 0.54, "Ge 4p": 0.066, "S 3p": 0.33}}, "structure": {"cell": {"a": 5.405, "c": 10.571}, "sites": [["Cu", "4d", 0, 0.5, 0.25], ["Al", "2a", 0, 0, 0], ["Ge", "2b", 0, 0, 0.5], ["S", "8i", 0.235, 0.235, 0.1303]], "relaxed_in": "r²SCAN", "starting_structure": "a calculated one from the Alexandria database"}, "ground_state": {"method": "r²SCAN", "program": "our DFT code", "energy_above_hull_meV_per_atom": 105, "magnetic_order": "none"}, "notes_on_the_results": {"notes": ["Part of Al 3p lies far down, among the s bands, which pull its lower mark down to −14.7 eV, and can pull its centre too, which comes out at −8.13 eV, so neither is given as a value.", "Part of Ge 4p lies far down, among the s bands, which pull its lower mark down to −14.4 eV, and can pull its centre too, which comes out at −6.15 eV, so neither is given as a value.", "Within 1.5 eV of the Fermi level the density of states, per eV and atom and averaged over about 0.1 eV, is highest (0.94) at −1.45 eV. It stays above half of that from −2.68 to −0.83 eV, which reaches beyond those 1.5 eV. Unaveraged, it is under 0.002, as in a gap or a very light band, from about +0.63 to +1.08 eV."]}, "run_times": {"this_property": ["Our DFT code, r²SCAN single point with density of states (8 atoms, 8×8×8 k-mesh, 14×14×14 k-mesh for the density of states): 16 s on 16 vCPUs (AMD EPYC)."]}}